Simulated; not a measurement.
{"formula": "Cs2NaCrF6", "space_group": "R-3m", "property": "effective masses", "method": {"name": "r²SCAN+U without spin–orbit coupling or phonons, as the bare bands' conductivity masses, averaged over each edge's carriers at 300 K", "program": "The DFT code and BoltzTraP2 26.3.1"}, "notes": ["A carrier's mass is the harmonic mean over directions.", "The distance to the next band is the least at one k-point, among the states within 0.1 eV of the edge.", "A density-of-states mass is that of one band with both spins which would hold as many carriers.", "The moments are held in their order, which a real crystal may have lost at 300 K. Another order, even of nearly the same energy, can halve or double a heavy mass.", "Values are capped at 50 mₑ. A heavier mass is only rough, and the interpolation's noise can make it far too light.", "These masses can depend strongly on the U, and with the same U two codes differed by a quarter in one of our tests. Real carriers in such a crystal may hop as small polarons, which are left out.", "Coordinates of k are in the reciprocal axes of the conventional cell.", "The remaining notes are on the crystal's structure and ground state.", "In our tests on five chlorides and bromides, the gap in r²SCAN with a U was up to 1.5 eV too narrow. We have tested no fluoride, whose gap may be several eV too narrow.", "r²SCAN+U can choose the wrong magnetic order, or give one to a crystal that really has none."], "caution": "Some of these results are doubtful; see the notes after them.", "values": {"electron_mass_mₑ": 14, "electron_masses_by_direction_mₑ": {"in the ab plane": 9.7, "along c": "over 50"}, "electron_density_of_states_mass_mₑ": 10, "effective_density_of_conduction_states_at_300_K_per_cm3": 8.5e+20, "conduction_bottom_at": "zone-boundary point k = (0, 0.5, 1)", "distance_to_the_next_conduction_band_of_its_spin_eV": 0.03, "distance_to_the_conduction_bottom_of_the_other_spin_eV": 0.86, "hole_mass_mₑ": "over 50", "hole_masses_by_direction_mₑ": {"in the ab plane": "over 50", "along c": "over 50"}, "hole_density_of_states_mass_mₑ": 27, "effective_density_of_valence_states_at_300_K_per_cm3": 3.4e+21, "valence_top_at": "zone-boundary point k = (0, 0, 1.5)", "distance_to_the_next_valence_band_of_its_spin_eV": 0.0, "distance_to_the_valence_top_of_the_other_spin_eV": 2.24}, "structure": {"cell": {"a": 6.232, "c": 30.254}, "sites": [["Cs", "6c", 0, 0, 0.1279], ["Cs", "6c", 0, 0, 0.2822], ["Na", "6c", 0, 0, 0.4033], ["Cr", "3a", 0, 0, 0], ["Cr", "3b", 0, 0, 0.5], ["F", "18h", 0.142, 0.858, 0.4617], ["F", "18h", 0.1471, 0.8529, 0.0362]], "relaxed_in": "r²SCAN+U (U = 1 eV on Cr)", "starting_structure": "a measured one from the Crystallography Open Database"}, "ground_state": {"method": "r²SCAN+U", "program": "dft", "energy_above_hull_meV_per_atom": 0, "magnetic_order": "ferromagnetic", "kind_of_order_is_decided_in_this_method": false}, "notes_on_the_results": {"notes": ["Electrons, whose edge lies at the zone-boundary point k = (0, 0.5, 1): 9.66 mₑ in the ab plane and 2800 along c, with a harmonic mean of 14.5. Their density-of-states mass, that of one band with both spins which would hold as many carriers as all their valleys do, is 10.5 mₑ. At the edge's own wavevector, the next band of its spin lies 0.15 eV higher. Among the states within 0.1 eV of the edge, that vertical distance falls to about 0.03 eV. The other spin's edge lies about 0.86 eV higher.", "The valence band comes within 0.02 eV of its top at the zone-boundary point k = (0, 0.5, 1) too.", "Holes, whose edge lies at the zone-boundary point k = (0, 0, 1.5): 110 mₑ in the ab plane and 880 along c, with a harmonic mean of 150. Their band comes within 0.02 eV of that edge at the zone-boundary point k = (0, 0.5, 1), where the gap counts as direct. Their density-of-states mass, that of one band with both spins which would hold as many carriers as all their valleys do, is 26.6 mₑ. Two bands of one spin meet at the edge. The other spin's edge lies about 2.24 eV lower.", "The remaining notes are on the crystal's structure and ground state.", "The magnetic order is undecided, since the lowest states are too close to rank with confidence."], "on_the_method": {"known_error": "We have no test on magnets or on bands as narrow as its electrons' and holes', whose masses depend strongly on the functional and the U, and whose real carriers often hop as small polarons."}}, "run_times": {"this_property": ["r²SCAN+U single point with band energies, 5 runs (20 atoms, 108 k-points, spin-polarised): from 11 s (bands at 1 k-point) to 74 s (bands at 320 k-points) on 16 vCPUs (AMD EPYC), summing to 3.2 min.", "BoltzTraP2, band interpolation and Boltzmann transport (20 atoms, 10 bands, 77 irreducible k-points): 4 s on 4 vCPUs (Intel Xeon).", "Together these used 51 vCPU-minutes."]}}